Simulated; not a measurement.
{"reaction": "BMe2(acac) → BMe(acac) + Me", "what": "Loss of Me from (acetylacetonato)dimethylborane as a radical, in the gas", "ligands": {"Me": "methyl", "acac": "acetylacetonato"}, "about": "Each species is calculated as one uncharged molecule in vacuum, in its lowest form found, whatever its form in a real solid, liquid or vapour. Molecules are chosen to fill series, and some have never been made.", "series": ["Loss of Me from MMe2(acac) as a radical, in the gas", "Loss of Me from BMe2Z as a radical, in the gas"], "method": {"program": "The DFT code, in Gaussian basis sets, with all electrons and scalar relativity (X2C).", "structures": "Shapes, conformers and spins were searched with the learned potential OrbMol-v2. The lowest few of each spin were then relaxed in PBE0-D3(BJ), which also gave the harmonic vibrations. That used x2c-TZVPPall on C and H, and the energies' basis on other atoms.", "energies": "Single points on those structures, each with a search for lower electronic states, in x2c-TZVPPall (quadruple zeta from K on) with added diffuse functions, and with no counterpoise correction. Open shells are unrestricted, and so is a singlet where that lowers it. Each species has the spin that is lowest in ωB97M-V, which is the main method. ωB97M(2) is a double hybrid.", "CCSD(T)": "On restricted Hartree–Fock orbitals, in x2c-TZVPPall, plus MP2's change on going to x2c-QZVPPall with added diffuse functions. Hf to Hg instead have cc-pwCVTZ-PP and cc-pwCVQZ-PP, with core potentials. The valence is correlated, with any shells just under it, and the rest is frozen. It isn't extrapolated to a complete basis.", "thermal_terms": "An ideal gas at 1 bar, of rigid rotors with PBE0-D3(BJ)'s unscaled harmonic vibrations. The entropy of modes under about 100 cm⁻¹ is damped by Grimme's formula. Only one conformer counts, so entropies and free energies of floppy molecules are rough. All the methods share these terms, and the spin–orbit shift.", "charges_and_bond_orders": "Intrinsic charges and spin populations come from the DFT code's own form of intrinsic atomic orbitals, and bond orders are Wiberg–Mayer indices in similar orbitals.", "spin_orbit_coupling": "Only degenerate radicals' first-order lowering is counted, from their PBE0 orbitals, or for a free atom from the DFT code's built-in PBE atom."}, "check_against_measurements": "This reaction counts as unchecked, as the check had too few cases like it. On 36 measured main-group bond enthalpies (nearly all to H, halogens or alkyls, and none of them to Ga or In), ωB97M-V is off by a mean of 10 kJ/mol (3.1%), and passes the marks that were set beforehand.", "check_of_the_search": "Of 139 random reactions that were searched again, with 2.5 times the effort and other random starts, 0 of 263 species and 2 of 32 saddles came out over 4 kJ/mol lower. The largest fall in a barrier was 41 kJ/mol (13%). The reaction enthalpies moved by a mean of 0.1 kJ/mol (0.04%). That leaves out 1 whose repeat hadn't ended.", "products_less_reactants": {"enthalpy_at_298_K_kJ_per_mol": {"ωB97M-V": 229.4, "PBE0-D3(BJ)": 215.7, "r²SCAN-D4": 202.8, "ωB97M(2)": 236.3, "CCSD(T)": 221.2}, "agreement": "The 5 values agree on its sign. They span 33 kJ/mol, or 15% of ωB97M-V's.", "its_parts_kJ_per_mol": {"ωB97M-V electronic energy": 246.7, "spin–orbit shift": 0.0, "PBE0-D3(BJ) zero-point energy": -23.0, "heating to 298 K": 5.7}, "PBE0-D3(BJ)_entropy_at_298_K_J_per_mol_K": 164, "ωB97M-V_Gibbs_energy_at_1_bar_kJ_per_mol": {"298 K": 181, "500 K": 146, "700 K": 112}, "D3(BJ)_dispersion's_part_of_PBE0's_value_kJ_per_mol": 10.7}, "the_broken_bond_in_PBE0-D3(BJ)": {"ligand": "Me", "distances_Å": {"B–C": 1.6}, "bond_order": 0.95, "relaxed_force_constant_N_per_m": 328, "ligand's_intrinsic_charge_e": -0.2, "ligand's_Bader_charge_e": -0.67, "electronic_energy_to_part_the_unrelaxed_fragments_kJ_per_mol": 470, "their_relaxation_afterwards_kJ_per_mol": {"the rest": -197, "the ligand": -39}}, "ceilings_on_the_rate": {"method": "A rough ceiling, as no path was searched: the equilibrium constant, times the rate at which the two products would rejoin if every collision of hard spheres 5 Å across did so, and at most kT/h. A barrier to rejoining, a change of spin or the need to line up makes the real rate lower, perhaps by powers of ten. It's the forward rate alone, in the high-pressure limit, so a small molecule at a reactor's pressure can be far slower, and a surface far faster. The rates aren't checked against measurements, and an error of 10 kJ/mol changes one 8-fold at 300 °C. The methods share their entropies, whose error can be tenfold too, and isn't in the spread.", "200 °C": {"log10_of_the_rate_per_s": {"ωB97M-V": -6.6, "PBE0-D3(BJ)": -5.1, "r²SCAN-D4": -3.7, "ωB97M(2)": -7.4, "CCSD(T)": -5.7}, "spread_across_methods_in_powers_of_ten": 3.7, "in_ωB97M-V": {"set_by": "the products' parting", "ΔH_kJ_per_mol": 230, "log10_of_the_prefactor_of_exp(−ΔH/RT)_per_s": 18.7}}, "300 °C": {"log10_of_the_rate_per_s": {"ωB97M-V": -2.2, "PBE0-D3(BJ)": -1.0, "r²SCAN-D4": 0.2, "ωB97M(2)": -2.8, "CCSD(T)": -1.5}, "spread_across_methods_in_powers_of_ten": 3.1, "in_ωB97M-V": {"set_by": "the products' parting", "ΔH_kJ_per_mol": 230, "log10_of_the_prefactor_of_exp(−ΔH/RT)_per_s": 18.7}}, "400 °C": {"log10_of_the_rate_per_s": {"ωB97M-V": 0.9, "PBE0-D3(BJ)": 1.9, "r²SCAN-D4": 2.9, "ωB97M(2)": 0.3, "CCSD(T)": 1.5}, "spread_across_methods_in_powers_of_ten": 2.6, "in_ωB97M-V": {"set_by": "the products' parting", "ΔH_kJ_per_mol": 229, "log10_of_the_prefactor_of_exp(−ΔH/RT)_per_s": 18.7}}}, "species": [{"species": "BMe2(acac)", "name": "(acetylacetonato)dimethylborane", "formula": "C7H13BO2", "spin": "singlet", "starts_relaxed": {"by the learned potential": 24, "by DFT, until clearly higher": 1}, "in_PBE0-D3(BJ)": {"bonds_to_the_centre": [{"ligand": "Me", "count": 1, "distances_Å": {"B–C": 1.59}, "bond_order": 0.97, "relaxed_force_constant_N_per_m": 350, "ligand's_intrinsic_charge_e": -0.18}, {"ligand": "Me", "count": 1, "distances_Å": {"B–C": 1.6}, "bond_order": 0.95, "relaxed_force_constant_N_per_m": 328, "ligand's_intrinsic_charge_e": -0.2}, {"ligand": "acac", "count": 1, "binds": "by 2 of its 2 possible donor atoms", "distances_Å": {"B–O": [1.551, 1.551]}, "sum_of_those_bonds'_orders": 1.39, "ligand's_intrinsic_charge_e": -0.03}], "angles_degrees": {"C–B–C": [118], "C–B–O": [108], "O–B–O": [106]}, "centre's_charge_e": {"intrinsic": 0.42, "Bader": 2.12}, "dipole_moment_D": 4.62, "highest_filled_level_eV": -6.75, "orbital_gap_eV": 4.92, "zero_point_energy_kJ_per_mol": 504.8, "entropy_at_298_K_J_per_mol_K": 435, "strongest_harmonic_infrared_bands_[cm⁻¹,km/mol]": [[1087, 185], [1147, 114], [1443, 192], [1593, 528], [1658, 422]], "atoms_Å": "B 0.000 0.000 0.000; C 0.337 -1.218 -0.964; H 1.403 -1.458 -0.935; H 0.089 -0.978 -2.001; H -0.212 -2.126 -0.695; C 0.735 1.394 -0.278; H 0.448 2.180 0.429; H 0.506 1.760 -1.283; H 1.821 1.280 -0.216; C 0.183 -0.265 3.787; C -0.373 0.009 2.434; O 0.313 -0.431 1.456; C -1.589 0.661 2.255; C -2.158 0.661 0.985; C -3.559 1.102 0.750; O -1.531 0.243 -0.041; H 0.378 -1.334 3.887; H 1.143 0.247 3.886; H -0.487 0.064 4.578; H -2.152 1.010 3.106; H -3.552 1.961 0.076; H -4.064 1.371 1.675; H -4.108 0.305 0.247"}}, {"species": "BMe(acac)", "name": "(acetylacetonato)(methyl)boron", "formula": "C6H10BO2", "spin": "doublet", "⟨S²⟩_in_ωB97M-V": 0.776, "starts_relaxed": {"by the learned potential": 24, "by DFT, until clearly higher": 1}, "in_PBE0-D3(BJ)": {"bonds_to_the_centre": [{"ligand": "Me", "count": 1, "distances_Å": {"B–C": 1.559}, "bond_order": 1.0, "relaxed_force_constant_N_per_m": 398, "ligand's_intrinsic_charge_e": -0.13}, {"ligand": "acac", "count": 1, "binds": "by 2 of its 2 possible donor atoms", "distances_Å": {"B–O": [1.373, 1.373]}, "sum_of_those_bonds'_orders": 2.16, "ligand's_intrinsic_charge_e": -0.48}], "angles_degrees": {"C–B–O": [120], "O–B–O": [121]}, "centre's_charge_e": {"intrinsic": 0.62, "Bader": 2.24}, "centre's_intrinsic_spin_population": -0.01, "dipole_moment_D": 1.21, "highest_filled_level_eV": -4.22, "orbital_gap_eV": 3.3, "zero_point_energy_kJ_per_mol": 403.7, "entropy_at_298_K_J_per_mol_K": 405, "strongest_harmonic_infrared_bands_[cm⁻¹,km/mol]": [[1269, 99], [1346, 85], [1383, 334], [1429, 202], [3020, 105]], "atoms_Å": "B 0.000 0.000 0.000; C -0.224 -1.482 0.429; H -0.933 -1.563 1.254; H -0.564 -2.099 -0.403; H 0.722 -1.907 0.778; C -0.055 3.275 1.674; C 0.109 2.311 0.569; O -0.126 1.003 0.929; C 0.462 2.586 -0.733; C 0.582 1.590 -1.676; C 0.949 1.743 -3.097; O 0.343 0.289 -1.298; H 0.143 4.289 1.331; H -1.071 3.239 2.082; H 0.626 3.048 2.501; H 0.648 3.611 -1.023; H 1.855 1.175 -3.335; H 1.125 2.791 -3.337; H 0.157 1.365 -3.752"}}, {"species": "Me", "name": "methyl radical", "formula": "CH3", "smiles": "[CH3]", "spin": "doublet", "⟨S²⟩_in_ωB97M-V": 0.753}], "run_times": ["search over shapes, conformers and spins, with the learned potential OrbMol-v2, 3 runs (4 to 23 atoms): 14 to 94 s each on 4 vCPUs (AMD EPYC).", "PBE0-D3(BJ) relaxations and vibrations, in the DFT code, 2 runs (19 to 23 atoms): 135 to 156 s each on 8 vCPUs (AMD EPYC).", "single points in four functionals, with PBE0's charges and bond orders, in the DFT code, 2 runs (19 to 23 atoms): 73 to 115 s each on 8 vCPUs (AMD EPYC).", "PBE0-D3(BJ) relaxations and vibrations, in the DFT code (4 atoms): 14 s on 4 vCPUs (Intel Xeon).", "single points in four functionals, with PBE0's charges and bond orders, in the DFT code (4 atoms): 15 s on 4 vCPUs (AMD EPYC).", "CCSD(T) in a triple-zeta basis, and MP2 in a quadruple-zeta one, in the DFT code, 2 runs (19 to 23 atoms): 443 to 834 s each on 32 vCPUs (AMD EPYC).", "CCSD(T) in a triple-zeta basis, and MP2 in a quadruple-zeta one, in the DFT code, in which at least one calculation stopped for want of memory (19 atoms): 164 s on 16 vCPUs (AMD EPYC).", "CCSD(T) in a triple-zeta basis, and MP2 in a quadruple-zeta one, in the DFT code (4 atoms): 4 s on 4 vCPUs (AMD EPYC).", "PBE0-D3(BJ) single points of the two unrelaxed fragments, in the DFT code (19 atoms): 12 s on 8 vCPUs (AMD EPYC)."]}